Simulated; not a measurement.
{"formula": "HoIrSi", "space_group": "Pnma", "property": "orbital make-up of the electronic states", "method": {"name": "r²SCAN, with Löwdin's projections of the states", "program": "our DFT code", "known_error": "In our tests on 61 crystals, our DFT code and VASP agreed within 0.05 eV on a centre and 1 point on a share nine times in ten, but another choice of orbitals often changes a share by 10 to 60% of itself, and typically moves a centre by 0.1 eV, or by 0.3 for an early metal's d and 0.7 for a metal's p."}, "notes": ["Our DFT code projects the states on free atoms' orbitals, made orthogonal by Löwdin's method, and our own script averages over energy, so counts and shares are approximate.", "A shell's centre is the mean energy of the middle 80% of its filled states, over all its element's atoms, and its marks are the means around their 10% and 90% points. Its count includes its share of the bonds, so a formally empty shell has one too.", "Energies are from the Fermi level, and states are counted down to −12 eV, or −17 for Ho 5d and Si 3p. A shell may have gaps between its marks, so its centre is a mean and needn't be a level. Weight in a distant band can pull a mark far out, and the centre too.", "Densities of states are of both spins, and are converged to about 5%, except beside narrow peaks and in dips. Those at the Fermi level are averaged over about 0.1 eV, so beside a steep edge they take in its tail.", "The rest of the states lies in shells that aren't named, such as most elements' outer s, or in no orbital, as between the atoms. Most metals' empty p shells aren't projected on, so their neighbours' counts and shares take in part of that weight.", "The d shell of Ho is wide enough to take in part of the neighbours' states, so its weight in the filled states and at the Fermi level can be too high.", "These states are calculated without spin–orbit coupling, which would split Ir 5d.", "The remaining notes are on the crystal's structure and ground state.", "Ho is calculated as trivalent, with its 4f electrons held in the core, so their moment and levels are left out. Its PAW file is pslibrary's, regenerated with an added f projector that was set by agreement with VASP.", "The ground state's values with spin–orbit coupling are our DFT code's without it, plus the changes that VASP finds in r²SCAN, since our DFT code can't add it with our PAW files that hold 4f electrons in the core."], "structure": {"cell": {"a": 6.812, "b": 4.209, "c": 7.368}, "sites": [["Ho", "4c", 0.0003, 0.25, 0.1876], ["Ir", "4c", 0.1562, 0.25, 0.5667], ["Si", "4c", 0.2987, 0.25, 0.89]], "relaxed_in": "r²SCAN", "starting_structure": "a measured one from the Crystallography Open Database"}, "values": {"filled_shells": {"Ho 5d": {"electrons_per_atom": 2.2, "centre_eV": -2.95, "lower_mark_eV": -7.6, "upper_mark_eV": -0.5}, "Ir 5d": {"electrons_per_atom": 8.0, "centre_eV": -3.25, "lower_mark_eV": -5.3, "upper_mark_eV": -1.4}, "Si 3p": {"electrons_per_atom": 2.9, "centre_eV": -3.76, "lower_mark_eV": -5.9, "upper_mark_eV": -0.8}}, "states_at_the_fermi_level_per_eV_per_atom": 0.33, "mean_states_per_eV_per_atom_in_ranges_from_the_fermi_level": {"−1.5 to 0 eV": 0.53, "−0.3 to 0 eV": 0.38, "0 to 0.3 eV": 0.35, "0 to 1.5 eV": 0.44}, "shares_at_the_fermi_level_percent": {"Ho 5d": 38, "Ir 5d": 30, "Si 3p": 21, "the rest": 11}, "states_at_the_fermi_level_per_eV_per_atom_of_its_element": {"Ho 5d": 0.37, "Ir 5d": 0.29, "Si 3p": 0.21}}, "ground_state": {"method": "r²SCAN", "program": "our DFT code", "energy_above_hull_meV_per_atom": 0, "magnetic_order_without_4f_moments": "none"}, "notes_on_the_results": {"notes": ["Within 1.5 eV of the Fermi level the density of states, per eV and atom and averaged over about 0.1 eV, is highest (0.81) at −0.95 eV. Within 1.5 eV of the Fermi level it is lowest (0.33) at +0.35 eV."]}, "run_times": {"this_property": ["Our DFT code, r²SCAN single point with density of states (12 atoms, 225 k-points, 1,440-point k-mesh for the density of states): 30 s on 16 vCPUs (AMD EPYC)."]}}